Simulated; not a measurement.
{"formula": "Lu2Ni3Si5", "space_group": "Ibam", "property": "relaxed structure and formation energy", "method": {"name": "r²SCAN", "program": "dft", "known_error": "On alloys and other crystals with few anions or none in our tests, it missed measured formation enthalpies by 0.05 eV per atom and volumes by 1.5% on average. Its competing phases and elements may have used any of our builds. Put on one zero, their energies agreed within 0.13 meV per atom in nine of ten, but about one magnetic run in fifty ended in another state."}, "notes": ["A learned potential took the relaxation's first steps, and DFT finished it. No distortion of lower symmetry was looked for, except any that an order of spins or orbitals brings, so the crystal may be unstable against one.", "The hull is built from a list of measured and predicted phases of these elements, in the same method. Most of those were relaxed by a learned potential and then loosely by DFT, which in a few left the potential's cell as it was.", "In our tests the cohesive energies of 22 transition metals missed by 0.4 eV per atom on average, and a compound carries its elements' errors in proportion.", "The states at the Fermi level are averaged over about 0.1 eV.", "A label such as Ni1 counts that element's sites, in the structure's order.", "The formation energy is relative to hcp Lu (ferromagnetic in r²SCAN, unlike the real metal; the moments lower that metal by about 25 meV per Lu atom), ferromagnetic fcc Ni and diamond Si.", "Our list of phases has no other structure of this formula, so none was compared."], "structure": {"cell": {"a": 9.505, "b": 10.862, "c": 5.561}, "sites": [["Lu", "8j", 0.2351, 0.3683, 0], ["Ni", "4a", 0, 0, 0.25], ["Ni", "8j", 0.1146, 0.6344, 0], ["Si", "4b", 0.5, 0, 0.25], ["Si", "8g", 0, 0.234, 0.25], ["Si", "8j", 0.1533, 0.1068, 0]], "relaxed_in": "r²SCAN", "before_relaxation": {"source": "a calculated one from the Materials Project", "space_group": "Ibam", "cell": {"a": 9.64, "b": 10.927, "c": 5.578}, "sites": [["Lu", "8j", 0.2363, 0.3698, 0], ["Ni", "4a", 0, 0, 0.25], ["Ni", "8j", 0.1175, 0.6339, 0], ["Si", "4b", 0.5, 0, 0.25], ["Si", "8g", 0, 0.2362, 0.25], ["Si", "8j", 0.1515, 0.1088, 0]]}}, "values": {"formation_energy_eV_per_atom": -0.765, "energy_above_hull_meV_per_atom": 0, "cohesive_energy_eV_per_atom": 5.36, "band_gap_eV": 0.0, "states_at_fermi_level_per_eV_per_atom": 0.24, "unenhanced_sommerfeld_coefficient_mJ_per_K2_per_mol_of_atoms": 0.58, "density_g_per_cm3": 7.71, "volume_Å3_per_atom": 14.35, "magnetic_order": "none", "dimensions_of_bonding": 3, "is_polar": false, "nearest_neighbours_Å": {"Ni–Si": 2.23, "Lu–Si": 2.8}, "neighbours": {"Lu": "10 Si at 2.80 to 3.08 Å and 6 Ni at 2.91 to 3.21 Å", "Ni1": "6 Si (4 at 2.32 and 2 at 2.54 Å), 2 Ni at 2.78 Å and 4 Lu at 3.21 Å", "Ni2": "5 Si (1 at 2.23, 2 at 2.27 and 2 at 2.29 Å) and 4 Lu (1 at 2.91, 2 at 3.01 and 1 at 3.11 Å)", "Si1": "4 Ni at 2.29 Å, 4 Si (2 at 2.78 and 2 at 2.89 Å) and 4 Lu at 3.00 Å", "Si2": "3 Ni (2 at 2.27 and 1 at 2.54 Å), 2 Si at 2.44 Å and 4 Lu (2 at 3.01 and 2 at 3.08 Å) [3 more Si at 2.78 to 2.89 Å]", "Si3": "3 Ni (1 at 2.23 and 2 at 2.32 Å), 2 Si at 2.44 Å and 4 Lu (1 at 2.80, 1 at 2.94 and 2 at 2.99 Å)"}, "shortest_distances_of_other_pairs_Å": {"Lu–Lu": 3.8}, "lowest_mixture_of_other_formulas": [{"formula": "LuNi2Si2", "space_group": "I4/mmm", "share_of_atoms": 0.5, "formation_energy_eV_per_atom": -0.845, "structure_is_from": "the Materials Project"}, {"formula": "LuNiSi3", "space_group": "Cmmm", "share_of_atoms": 0.5, "formation_energy_eV_per_atom": -0.672, "structure_is_by_analogy": true}], "energy_above_that_mixture_meV_per_atom": -6}, "notes_on_the_results": {"notes": ["The relaxed crystal is itself among the listed phases, one from the Materials Project, and the Materials Project or the COD lists a sample in its space group.", "No lower state came from starting with parallel spins.", "Its electrons could fill whole bands, but these overlap the next by at least 0.74 eV."]}, "run_times": {"relaxation_and_ground_state": ["r²SCAN single point, 2 runs (20 atoms): 20 s (144 k-points, light settings) and 22 s (32 k-points, spin-polarised) on 4 vCPUs (AMD EPYC).", "r²SCAN single point, 3 runs (20 atoms): from 14 s (144 k-points, spin-polarised, light settings) to 21 s (360 k-points) on 16 vCPUs (AMD EPYC), summing to 50 s.", "r²SCAN relaxation, 2 runs (20 atoms): 17 s (144 k-points, 5 steps) and 25 s (360 k-points, 4 steps) on 16 vCPUs (AMD EPYC).", "r²SCAN single point with band energies (20 atoms, 160 k-points, bands at 136 k-points): 21 s on 16 vCPUs (AMD EPYC).", "Together these used 33 vCPU-minutes."]}}